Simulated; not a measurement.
{"formula": "Mg6ZnIn", "space_group": "P-6m2", "property": "plasma frequency and Fermi velocity", "method": {"name": "r²SCAN", "program": "The DFT code and BoltzTraP2 26.3.1", "known_error": "In our tests on 28 metals, its plasma frequencies missed the measured ones by 13% in the median and were mostly too high, most of all in the magnets Fe and FeSn, at 1.7 and 2.6 times the measured."}, "notes": ["BoltzTraP2 interpolated the bands from 1615 irreducible k-points. The sums over the Fermi surface are at 300 K, without spin–orbit coupling. The plasma frequency is Drude's, unscreened. All electrons are taken to have one mean free path λ, which isn't calculated. Correlations that make electrons heavier are left out."], "values": {"plasma_frequency_eV": 6.13, "rms_fermi_velocity_1e5_m_per_s": 9.63, "resistivity_times_mean_free_path_1e-16_ohm_m2": 13.4, "lowest_plasma_frequency_eV": 5.88, "highest_plasma_frequency_eV": 6.25, "resistivity_times_mean_free_path_along_best_axis_1e-16_ohm_m2": 13.0, "resistivity_times_mean_free_path_along_worst_axis_1e-16_ohm_m2": 14.1}, "structure": {"cell": {"a": 6.234, "c": 4.984}, "sites": [["Mg", "3j", 0.5007, 0.4993, 0], ["Mg", "3k", 0.8378, 0.1622, 0.5], ["Zn", "1a", 0, 0, 0], ["In", "1d", "1/3", "2/3", 0.5]], "relaxed_in": "r²SCAN", "starting_structure": "a calculated one from the Open Quantum Materials Database"}, "ground_state": {"method": "r²SCAN", "program": "dft", "energy_above_hull_meV_per_atom": 25, "magnetic_order": "none"}, "notes_on_the_results": {"notes": ["The plasma frequency is 6.25 eV in the ab plane and 5.88 along c, with a root mean square of 6.13. On their own k-mesh, these sums have 0.33 states per eV and atom at the Fermi level.", "The resistivity times λ is 13.0 × 10⁻¹⁶ Ω m² in the ab plane and 14.1 along c, with a harmonic mean of 13.4."]}, "run_times": {"this_property": ["r²SCAN single point with band energies, 2 runs (8 atoms, 392 k-points): 28 s (bands at 60 k-points) and 30 s (bands at 112 k-points) on 4 vCPUs (Intel Xeon).", "r²SCAN single point with band energies, 7 runs (8 atoms, 392 k-points): from 5 s (bands at 270 k-points) to 57 s (bands at 320 k-points) on 16 vCPUs, summing to 2.5 min.", "BoltzTraP2, band interpolation and Boltzmann transport, 5 runs (8 atoms, 8 bands): from 12 s (270 irreducible k-points) to 31 s (1,615 irreducible k-points) on 4 vCPUs (Intel Xeon), summing to 90 s.", "Together these used 50 vCPU-minutes."]}}